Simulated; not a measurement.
{"material": "amorphous Ba₀.₇Ta₀.₃O₁.₄₅ on Si₃Ge", "family": "amorphous insulators on silicon, germanium and other cubic channels", "design": {"channel": "Si3Ge", "host": "Ba", "guest": "Ta", "share": 0.3, "nitrogen": 0}, "what": "one cell of amorphous Ba₀.₇Ta₀.₃O₁.₄₅", "formula": "Ba28Ta12O58", "method": "Quenched from the melt with the learned potential PET-MAD, which also gave the vibrations, and relaxed with its cell in r²SCAN (our DFT code). The gap with vibrations is from one snapshot, so its difference from the gap at rest is noisy. A gap is at Γ. It passes over one filled level for every 20 anions, and up to as many empty ones that are spread over fewer than ten atoms. Our DFT code is version 0.2.0, and VASP is version 6.6.1, in our patched build r10. PET-MAD gives forces in two ways, as the gradient of its energy and by a quicker direct prediction, which needn't agree with it. This cell was quenched with the gradient, and the glasses in the method's own check against measurements with the direct forces. The optical permittivity is from r²SCAN in VASP.", "check_against_measurements": {"summary": "This method failed its check, against internal photoemission from one group on 12 channels and photoemission from seven groups on silicon. Between channels, a change in the insulator's conduction edge over the channel's valence edge was 0.68 eV off (root mean square), where 0.5 was allowed and predicting no change gives 0.70. A change of insulator was 0.69 eV off for electrons, against 0.64, and 0.87 for holes, against 0.92. Without silica, both were about twice as far off as predicting no change. Against internal photoemission, the conduction edges of insulators other than silica lay 0.5 eV too low on silicon, on average, and 0.5 eV too high on germanium. Barriers for holes were 0.7 eV too high on average, and Al₂O₃'s and HfO₂'s on silicon 0.9 to 2.3 eV too high. Nine of the alloy channels weren't compared, SiGe among them. The channel's gap, which the barrier for electrons subtracts, is unchecked, as are the density, the permittivity and the bonds.", "properties": {}}, "caveats": ["By our own rule, a cell is partly crystallised if its cations' strongest Bragg peak is over half a perfect crystal's. Glassy ones have 0.15 to 0.4 of it, and some lie between.", "The hybrid's gaps of these glasses can miss those of real films by about 2 eV either way. Silica's is 9.9 eV against a measured 8.9 (Afanas'ev and Stesmans, 2000)."], "quench_ps": 14.1, "partly_crystallised": false, "density_g_cm3": 5.669, "optical_permittivity_zz": 3.216, "gap_ev": {"r2scan": 3.205, "hse06": 4.092, "dielectric_dependent_pbe0": 5.319, "dielectric_dependent_pbe0_with_vibrations": 5.386}, "cations": {"Ba": {"anions_around": 5.857, "median_bond_angstrom": 2.722}, "Ta": {"anions_around": 4.583, "median_bond_angstrom": 1.876}}, "largest_force_left_ev_angstrom": 0.02, "structure_from_learned_potential": {"lattice_angstrom": [[12.748, 0.0, 0.0], [0.0, 12.748, 0.0], [0.0, 0.0, 12.748]], "sites_fractional": [["O", 0.1909, 0.6227, 0.5945], ["O", 0.7742, 0.2933, 0.0102], ["O", 0.4867, 0.1255, 0.2396], ["O", 0.6764, 0.1062, 0.9814], ["Ba", 0.9049, 0.2752, 0.7249], ["Ta", 0.7581, 0.5266, 0.8092], ["O", 0.2367, 0.8677, 0.4949], ["Ba", 0.5314, 0.9834, 0.0516], ["Ba", 0.4482, 0.2681, 0.1031], ["O", 0.686, 0.3885, 0.8398], ["O", 0.8851, 0.4967, 0.2376], ["Ba", 0.8103, 0.1324, 0.1433], ["O", 0.2779, 0.2501, 0.5713], ["O", 0.6677, 0.0447, 0.3141], ["O", 0.603, 0.8652, 0.8878], ["Ba", 0.7633, 0.8528, 0.2702], ["Ta", 0.6795, 0.2424, 0.9079], ["O", 0.601, 0.8355, 0.1534], ["Ba", 0.3066, 0.4392, 0.5962], ["Ta", 0.9563, 0.6198, 0.2042], ["O", 0.1236, 0.3807, 0.9458], ["O", 0.3071, 0.3408, 0.8085], ["Ba", 0.6781, 0.7178, 0.0014], ["O", 0.9309, 0.9565, 0.1954], ["Ba", 0.1451, 0.9962, 0.8286], ["Ba", 0.3406, 0.1809, 0.4], ["Ta", 0.2348, 0.4327, 0.2594], ["O", 0.8863, 0.8844, 0.9857], ["Ba", 0.4437, 0.6761, 0.1611], ["O", 0.3162, 0.9681, 0.977], ["O", 0.5319, 0.261, 0.9194], ["Ta", 0.2112, 0.6831, 0.7249], ["Ta", 0.3336, 0.9228, 0.5917], ["Ba", 0.6414, 0.7533, 0.6618], ["Ba", 0.9753, 0.5759, 0.6383], ["Ba", 0.7654, 0.9802, 0.847], ["Ta", 0.1626, 0.3303, 0.8146], ["O", 0.2537, 0.4751, 0.3971], ["Ba", 0.4173, 0.8094, 0.8475], ["O", 0.7856, 0.8984, 0.6499], ["O", 0.0328, 0.5915, 0.0825], ["Ta", 0.2516, 0.8791, 0.0716], ["Ba", 0.1327, 0.1713, 0.1711], ["Ba", 0.6895, 0.4691, 0.1423], ["Ba", 0.4866, 0.926, 0.3322], ["O", 0.6055, 0.2975, 0.2062], ["O", 0.6375, 0.7881, 0.4274], ["O", 0.3231, 0.6196, 0.7922], ["O", 0.1081, 0.1975, 0.7907], ["O", 0.1459, 0.1214, 0.365], ["O", 0.0975, 0.6448, 0.806], ["O", 0.9924, 0.9901, 0.6954], ["O", 0.4864, 0.3753, 0.659], ["O", 0.0359, 0.6851, 0.3082], ["O", 0.8173, 0.4552, 0.688], ["Ba", 0.6379, 0.3972, 0.5615], ["Ba", 0.9483, 0.7019, 0.9271], ["O", 0.3421, 0.8776, 0.1869], ["O", 0.2376, 0.8261, 0.7274], ["Ba", 0.9534, 0.3883, 0.0532], ["O", 0.9899, 0.7692, 0.6004], ["O", 0.9175, 0.2258, 0.5434], ["O", 0.5803, 0.5897, 0.5331], ["O", 0.0962, 0.4126, 0.2316], ["Ta", 0.9999, 0.9407, 0.065], ["Ta", 0.9255, 0.8972, 0.6059], ["O", 0.4419, 0.8375, 0.6463], ["O", 0.8355, 0.6516, 0.7656], ["O", 0.4288, 0.7057, 0.3743], ["O", 0.4093, 0.0097, 0.502], ["O", 0.56, 0.2243, 0.4418], ["O", 0.0111, 0.0702, 0.0068], ["O", 0.3005, 0.7484, 0.0191], ["O", 0.2968, 0.3029, 0.23], ["O", 0.2829, 0.0277, 0.682], ["O", 0.851, 0.7063, 0.1544], ["Ba", 0.1104, 0.1429, 0.5669], ["Ba", 0.4903, 0.4593, 0.8494], ["O", 0.1414, 0.9565, 0.152], ["O", 0.7357, 0.1779, 0.7848], ["O", 0.9242, 0.9592, 0.4734], ["O", 0.1057, 0.8479, 0.9942], ["Ba", 0.4174, 0.1954, 0.6993], ["O", 0.759, 0.2282, 0.3404], ["Ba", 0.9387, 0.3244, 0.3548], ["Ba", 0.0877, 0.9359, 0.3479], ["Ta", 0.613, 0.1891, 0.3112], ["Ba", 0.2221, 0.6833, 0.4063], ["O", 0.9574, 0.2405, 0.1839], ["O", 0.6112, 0.5908, 0.2932], ["O", 0.5492, 0.5661, 0.0362], ["O", 0.2886, 0.5356, 0.1715], ["Ba", 0.7747, 0.101, 0.5], ["O", 0.1003, 0.4113, 0.7116], ["O", 0.8163, 0.5363, 0.9461], ["Ta", 0.5645, 0.6634, 0.4086], ["Ba", 0.2098, 0.5708, 0.9865], ["O", 0.6302, 0.5985, 0.7959]]}, "structure_after_r2scan": {"lattice_angstrom": [[12.603, -0.08, -0.4], [-0.08, 13.047, -0.049], [-0.4, -0.049, 12.384]], "sites_fractional": [["O", 0.1742, 0.6249, 0.5769], ["O", 0.7743, 0.307, 0.0063], ["O", 0.4693, 0.1333, 0.2301], ["O", 0.6716, 0.1236, 0.9719], ["Ba", 0.9074, 0.2928, 0.7448], ["Ta", 0.7518, 0.5372, 0.8061], ["O", 0.2531, 0.86, 0.4964], ["Ba", 0.5381, 0.9966, 0.0605], ["Ba", 0.411, 0.2762, 0.0897], ["O", 0.6789, 0.4023, 0.8314], ["O", 0.8837, 0.5133, 0.2381], ["Ba", 0.8181, 0.1451, 0.1418], ["O", 0.267, 0.2535, 0.5701], ["O", 0.6648, 0.0576, 0.2689], ["O", 0.6076, 0.8759, 0.8965], ["Ba", 0.7722, 0.8724, 0.2765], ["Ta", 0.6721, 0.256, 0.9006], ["O", 0.5855, 0.836, 0.1613], ["Ba", 0.296, 0.4372, 0.59], ["Ta", 0.9664, 0.6289, 0.2073], ["O", 0.2262, 0.2072, 0.992], ["O", 0.2902, 0.3547, 0.8261], ["Ba", 0.6852, 0.7323, 0.0163], ["O", 0.9294, 0.9709, 0.1874], ["Ba", 0.1584, 0.9892, 0.8285], ["Ba", 0.3498, 0.1684, 0.4099], ["Ta", 0.2466, 0.4304, 0.2589], ["O", 0.8737, 0.8777, 0.9776], ["Ba", 0.4379, 0.6566, 0.1602], ["O", 0.3259, 0.9369, 0.0017], ["O", 0.524, 0.2754, 0.9103], ["Ta", 0.2051, 0.6817, 0.713], ["Ta", 0.3503, 0.919, 0.6001], ["Ba", 0.6547, 0.7647, 0.6616], ["Ba", 0.9443, 0.6001, 0.6104], ["Ba", 0.7576, 0.9956, 0.8474], ["Ta", 0.1762, 0.2804, 0.8732], ["O", 0.3094, 0.4913, 0.3828], ["Ba", 0.426, 0.7895, 0.8627], ["O", 0.7755, 0.9444, 0.6417], ["O", 0.0395, 0.5981, 0.0838], ["Ta", 0.239, 0.8524, 0.0773], ["Ba", 0.1315, 0.1518, 0.1773], ["Ba", 0.6847, 0.4694, 0.1318], ["Ba", 0.4794, 0.9103, 0.3288], ["O", 0.5866, 0.3066, 0.1947], ["O", 0.6572, 0.7965, 0.4282], ["O", 0.3133, 0.6078, 0.782], ["O", 0.1124, 0.1909, 0.7722], ["O", 0.1619, 0.0921, 0.3728], ["O", 0.0867, 0.6438, 0.785], ["O", 0.0152, 0.9624, 0.6715], ["O", 0.4729, 0.3799, 0.6542], ["O", 0.0493, 0.6946, 0.3167], ["O", 0.8201, 0.4647, 0.6902], ["Ba", 0.6334, 0.3963, 0.5705], ["Ba", 0.9514, 0.7055, 0.9223], ["O", 0.3047, 0.8262, 0.215], ["O", 0.2427, 0.8192, 0.7305], ["Ba", 0.954, 0.4014, 0.0626], ["O", 0.9066, 0.7741, 0.5506], ["O", 0.9198, 0.2459, 0.5535], ["O", 0.6245, 0.5918, 0.5259], ["O", 0.1037, 0.453, 0.2562], ["Ta", 0.9914, 0.9408, 0.0563], ["Ta", 0.9031, 0.9111, 0.5829], ["O", 0.452, 0.8292, 0.661], ["O", 0.8254, 0.6615, 0.7571], ["O", 0.4542, 0.7031, 0.3755], ["O", 0.4309, 0.9988, 0.5119], ["O", 0.5706, 0.2184, 0.4342], ["O", 0.9959, 0.0642, 0.9899], ["O", 0.2793, 0.7254, 0.0159], ["O", 0.2754, 0.2917, 0.2526], ["O", 0.3027, 0.0228, 0.6919], ["O", 0.8688, 0.7243, 0.157], ["Ba", 0.1013, 0.1386, 0.5598], ["Ba", 0.484, 0.4727, 0.848], ["O", 0.1341, 0.9436, 0.15], ["O", 0.7245, 0.1992, 0.7724], ["O", 0.9045, 0.9821, 0.4534], ["O", 0.0968, 0.8487, 0.9816], ["Ba", 0.4093, 0.2048, 0.7133], ["O", 0.7573, 0.2379, 0.325], ["Ba", 0.9344, 0.3437, 0.3599], ["Ba", 0.0895, 0.9185, 0.3501], ["Ta", 0.6055, 0.195, 0.2914], ["Ba", 0.2466, 0.6871, 0.3935], ["O", 0.9705, 0.2575, 0.1931], ["O", 0.6321, 0.6038, 0.2773], ["O", 0.5476, 0.5811, 0.0247], ["O", 0.3068, 0.4813, 0.1347], ["Ba", 0.7648, 0.1292, 0.5034], ["O", 0.0737, 0.3765, 0.9029], ["O", 0.8134, 0.5484, 0.9478], ["Ta", 0.5953, 0.6678, 0.4019], ["Ba", 0.2014, 0.5494, 0.9615], ["O", 0.6225, 0.6066, 0.7883]]}, "run_times": ["r²SCAN and HSE06 on the channel's crystal in our DFT code (8 atoms): 120 s on 16 vCPUs (Intel Xeon).", "melt and quench of the insulator on the channel with PET-MAD, 10 runs (202 atoms): 482 to 1,589 s each on 16 vCPUs (AMD EPYC, Intel Xeon).", "r²SCAN relaxation of the stack in our DFT code, 10 runs (202 atoms): 162 to 813 s each on 16 vCPUs (AMD EPYC, Intel Xeon).", "melt, quench and vibrations of the glass with PET-MAD, on its energy's gradient, 6 runs (98 atoms): 1,800 to 1,839 s each on 4 vCPUs (Intel Xeon).", "r²SCAN relaxation of the glass in our DFT code, 6 runs (98 atoms): 556 to 1,153 s each on 16 vCPUs (AMD EPYC, Intel Xeon).", "levels of the glass in our DFT code, once with HSE06 and twice with dielectric-dependent PBE0, 6 runs (98 atoms): 364 to 1,036 s each on 16 vCPUs (AMD EPYC, Intel Xeon)."]}